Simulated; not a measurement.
{"formula": "ZnInGaO4", "crystal": "ordered InGaZnO4", "space_group": "R3m", "property": "how much a point defect lowers the lattice thermal conductivity", "of": {"defect": "As on Ga's site", "site": "3a (0, 0, 0.4313)", "charge": 2, "unpaired_electrons": 0, "guest's_distance_from_that_site_in_r²SCAN_Å": 0.01, "masses_amu": {"As": 74.9, "Ga": 69.7}, "1e20_per_cm3_as_percent_of_the_atoms": 0.12}, "series": ["Defects on Ga's site in ordered InGaZnO4, at a charge of +2, as scatterers of heat", "As on Ga's site in ordered InGaZnO4, at each charge, as a scatterer of heat", "As on Ga's site in different crystals, at a charge of +2, as a scatterer of heat"], "method": {"programs": "VASP 6.6.1 for the forces, phono3py 4.13 for three-phonon scattering and the Boltzmann equation, FourPhonon 1.3 for four-phonon scattering, and our own scripts for the sum over the three lowest branches, isotope scattering (by Tamura's formula), relaxations, force constants and T-matrix", "steps": ["The defect's spin and starting structure were taken from a separate search of ours in VASP, among several structures.", "It was relaxed in r²SCAN in supercells of 63 and 175 sites, and from r²SCAN's structure in HSE06 and in PBEsol in 63, each at that method's own lattice constants, in a uniform background charge. Its distances and stretching constants are given for the large supercell in r²SCAN, and for the small one in the other two.", "In each of those, force constants were calculated for the guest and its first neighbours, and for any far-moved or spin-bearing atoms and their neighbours, by moves of ±0.02 Å, with symmetry used for equivalent atoms. In r²SCAN's small supercell that was done for the nearest 15 atoms, out to about the second neighbours, and every method takes the outer ones' part from there. HSE06 and PBEsol take the change from the small supercell to the large one from r²SCAN. Further out, to about 9 Å, the change in the force constants comes from the defect's strain and the pure crystal's third-order constants.", "Each phonon's rate of scattering is the T-matrix's, which holds to all orders for one defect in an endless crystal (after Mingo and others, 2010). It's averaged over the defect's orientations, multiplied by the concentration, and added to the phonon's other rates. A rate that is given for a frequency is a weighted mean over the phonons within about 12% of it, each scaled to it as the fourth power (or within about 20% and as the square, for the pure crystal's). So near a sharp resonance it can be far from the rate at that very frequency. Mass and bonds interfere, so their separate parts don't add up to the whole. A resonance here is a frequency at which one scattering channel's phase shift rises through an odd multiple of π/2, where that channel scatters as strongly as it can. It may be sharp or very broad, and is counted only if the shift goes on by at least 0.1π before it falls back. The shifts are found with the crystal's spectrum smoothed over about 0.2% of its highest frequency, so a resonance that needs a sharper feature of that spectrum, such as a flat band's edge, isn't counted. In 200 tests on coarser grids of frequencies and wavevectors, 96% gave the same result within 3%. In the others the lowest resonance moved by up to 60%, or was found on only one grid.", "The pure crystal was relaxed in each method, at 0 K and with no thermal expansion. HSE06's was relaxed in r²SCAN with the hybrid's change in the forces and stress added, as found in a supercell of 63 atoms.", "Its harmonic force constants come from moving each atom by ±0.02 Å, in r²SCAN in a supercell of 224 atoms. HSE06's and PBEsol's are those, plus the method's own difference from r²SCAN in 63 atoms. Each supercell has one k-point, away from Γ, and a cutoff of 420 eV. The dipoles' long-range part has VASP's Born charges in PBEsol, and the electronic permittivity in r²SCAN from our DFT code. It's multiplied by 1.07 in HSE06 and 0.89 in PBEsol, as fitted to their distant force constants.", "Its third- and fourth-order constants were fitted to the forces in small, randomly shaken supercells, in r²SCAN and in PBEsol. HSE06 has no fit of its own. It takes r²SCAN's, with the third order multiplied by 0.97, the ratio of the two methods' cubic forces in one shaken supercell.", "The conductivity is the lattice's alone, with three-phonon, four-phonon and natural isotope scattering, and is a mean over directions unless one is named. Relaxation times were summed over a mesh of 4,761 wavevectors, except in the three lowest branches, which our own script summed over 6,000 distinct ones that crowd towards Γ. There the three- and four-phonon rates are interpolated, with the three-phonon ones near Γ calculated on meshes two and four times as fine. For longer waves than were calculated, both are taken to fall as the square of the frequency. What the full solution of the Boltzmann equation adds to the relaxation times' result was taken from a mesh of 729 wavevectors, and the tunnelling between branches was added."], "known_error": "This method missed our pass mark against measurements at 300 K. For 11 impurities that give few free carriers, r²SCAN's added thermal resistivity is typically off by a factor of 1.6, either way, where the mark was 1.5. The worst three are off by 2.5 to 3, and the conductivity itself typically by 22%. Of 21 pairs of their samples that differ clearly, 15 are in the right order. A twelfth impurity gave no result. No oxide is in that check. It's much worse for dopants that give free carriers. For five in Si, 3C-SiC and GaN, the measured added resistivity is typically four times r²SCAN's, and can be far more, probably because the carriers' own scattering is left out. So these values aren't those of a crystal with that many free carriers. The change in the force constants is cut off beyond the nearest atoms, in every method alike. Against r²SCAN's own forces for a frozen sound wave, on ten dopants, that put the bonds' part of the scattering off by about 10% in the middle of the acoustic band, and by a typical factor of 1.5 (2.7 at worst) at the lowest frequencies tested, either way. Against published calculations of 12 defects, r²SCAN's added resistivity is within 40% for nine. For three shallow dopants it's about two to four times smaller than theirs, which we haven't explained."}, "results": {"r²SCAN": {"mean_conductivity_at_300_K_without_free_carriers_W_per_m_K": {"pure": 24.6, "1e17 per cm³": 24.6, "1e18 per cm³": 24.6, "1e19 per cm³": 24.3, "1e20 per cm³": 22.3, "1e21 per cm³": 15.6}, "defects_per_cm3_that_lower_it_by": {"a tenth": 1.1e+20, "half": "over 1e21"}, "with_1e20_defects_per_cm3": {"fall_at_300_K_percent": 9.5, "added_thermal_resistivity_at_300_K_m_K_per_kW": 4.3, "conductivity_at_300_K_with_part_of_the_scattering_W_per_m_K": {"the change of mass alone": 24.6, "the change of the bonds alone": 22.3}, "other_conductivities_W_per_m_K": {"across c, at 300 K": {"pure": 27.8, "with_defects": 24.8}, "along c, at 300 K": {"pure": 18.2, "with_defects": 17.3}, "at 200 K": {"pure": 43.5, "with_defects": 37.3}, "at 400 K": {"pure": 17.2, "with_defects": 16.0}, "at 600 K": {"pure": 10.6, "with_defects": 10.1}, "with boundaries that limit free paths to 20 nm, at 300 K": {"pure": 5.76, "with_defects": 5.18}, "with boundaries that limit free paths to 100 nm, at 300 K": {"pure": 10.4, "with_defects": 9.13}, "with boundaries that limit free paths to 1000 nm, at 300 K": {"pure": 17.0, "with_defects": 15.0}}, "below_which_half_of_the_heat_is_carried_by_relaxation_times_at_300_K": {"frequency_THz": {"pure": 1.7}, "free_path_nm": {"pure": 180}}, "mean_scattering_rates_of_phonons_at_300_K_per_ns": {"0.5 THz": {"by_the_defects": 0.008, "by_their_mass_alone": 3.3e-05, "by_their_bonds_alone": 0.0079, "in_the_pure_crystal": 1.8}, "1 THz": {"by_the_defects": 0.12, "by_their_mass_alone": 0.00054, "by_their_bonds_alone": 0.12, "in_the_pure_crystal": 8.0}, "1.5 THz": {"by_the_defects": 0.58, "by_their_mass_alone": 0.0031, "by_their_bonds_alone": 0.57, "in_the_pure_crystal": 21}, "2 THz": {"by_the_defects": 1.8, "by_their_mass_alone": 0.0084, "by_their_bonds_alone": 1.7, "in_the_pure_crystal": 37}, "3 THz": {"by_the_defects": 26, "by_their_mass_alone": 0.017, "by_their_bonds_alone": 26, "in_the_pure_crystal": 130}, "4 THz": {"by_the_defects": 36, "by_their_mass_alone": 0.12, "by_their_bonds_alone": 35, "in_the_pure_crystal": 170}}}, "lowest_resonance": {"frequency_THz": 5.0}, "the_guest's_neighbours": [{"to": "3 O", "distance_Å": 1.77, "stretching_constant_eV_per_Å2": 15.6}, {"to": "1 O", "distance_Å": 1.83, "stretching_constant_eV_per_Å2": 8.6}, {"to": "1 O", "distance_Å": 1.85, "stretching_constant_eV_per_Å2": 7.5}], "Ga's_neighbours_in_the_pure_crystal": [{"to": "3 O", "distance_Å": 1.92, "stretching_constant_eV_per_Å2": 7.7}, {"to": "1 O", "distance_Å": 1.95, "stretching_constant_eV_per_Å2": 5.6}, {"to": "1 O", "distance_Å": 1.97, "stretching_constant_eV_per_Å2": 5.3}], "principal_stiffnesses_against_moving_that_atom_alone_eV_per_Å2": {"As": [30.2, 41.8, 41.8], "Ga in the pure crystal": [17.6, 20.7, 20.7]}}, "HSE06": {"mean_conductivity_at_300_K_without_free_carriers_W_per_m_K": {"pure": 25.5, "1e17 per cm³": 25.5, "1e18 per cm³": 25.5, "1e19 per cm³": 25.1, "1e20 per cm³": 22.9, "1e21 per cm³": 15.7}, "defects_per_cm3_that_lower_it_by": {"a tenth": 9.7e+19, "half": "over 1e21"}, "with_1e20_defects_per_cm3": {"fall_at_300_K_percent": 10, "added_thermal_resistivity_at_300_K_m_K_per_kW": 4.5, "conductivity_at_300_K_with_part_of_the_scattering_W_per_m_K": {"the change of mass alone": 25.5, "the change of the bonds alone": 22.9}, "other_conductivities_W_per_m_K": {"across c, at 300 K": {"pure": 28.7, "with_defects": 25.3}, "along c, at 300 K": {"pure": 19.1, "with_defects": 18.0}, "at 200 K": {"pure": 44.8, "with_defects": 37.9}, "at 400 K": {"pure": 17.8, "with_defects": 16.4}, "at 600 K": {"pure": 11.0, "with_defects": 10.5}, "with boundaries that limit free paths to 20 nm, at 300 K": {"pure": 5.88, "with_defects": 5.24}, "with boundaries that limit free paths to 100 nm, at 300 K": {"pure": 10.7, "with_defects": 9.29}, "with boundaries that limit free paths to 1000 nm, at 300 K": {"pure": 17.4, "with_defects": 15.2}}, "below_which_half_of_the_heat_is_carried_by_relaxation_times_at_300_K": {"frequency_THz": {"pure": 1.7}, "free_path_nm": {"pure": 180}}, "mean_scattering_rates_of_phonons_at_300_K_per_ns": {"0.5 THz": {"by_the_defects": 0.0096, "by_their_mass_alone": 3.1e-05, "by_their_bonds_alone": 0.0095, "in_the_pure_crystal": 1.7}, "1 THz": {"by_the_defects": 0.14, "by_their_mass_alone": 0.0005, "by_their_bonds_alone": 0.13, "in_the_pure_crystal": 8.2}, "1.5 THz": {"by_the_defects": 0.63, "by_their_mass_alone": 0.0029, "by_their_bonds_alone": 0.62, "in_the_pure_crystal": 20}, "2 THz": {"by_the_defects": 1.9, "by_their_mass_alone": 0.0078, "by_their_bonds_alone": 1.9, "in_the_pure_crystal": 35}, "3 THz": {"by_the_defects": 26, "by_their_mass_alone": 0.013, "by_their_bonds_alone": 26, "in_the_pure_crystal": 120}, "4 THz": {"by_the_defects": 37, "by_their_mass_alone": 0.12, "by_their_bonds_alone": 36, "in_the_pure_crystal": 170}}}, "lowest_resonance": {"frequency_THz": 5.0}, "the_guest's_neighbours": [{"to": "3 O", "distance_Å": 1.76, "stretching_constant_eV_per_Å2": 16.5}, {"to": "1 O", "distance_Å": 1.82, "stretching_constant_eV_per_Å2": 8.9}, {"to": "1 O", "distance_Å": 1.84, "stretching_constant_eV_per_Å2": 8.2}], "Ga's_neighbours_in_the_pure_crystal": [{"to": "3 O", "distance_Å": 1.91, "stretching_constant_eV_per_Å2": 7.0}, {"to": "2 O", "distance_Å": 1.96, "stretching_constant_eV_per_Å2": 4.8}], "principal_stiffnesses_against_moving_that_atom_alone_eV_per_Å2": {"As": [31.9, 44.3, 44.3], "Ga in the pure crystal": [17.0, 20.2, 20.2]}}, "PBEsol": {"mean_conductivity_at_300_K_without_free_carriers_W_per_m_K": {"pure": 23.3, "1e17 per cm³": 23.3, "1e18 per cm³": 23.3, "1e19 per cm³": 23.0, "1e20 per cm³": 21.1, "1e21 per cm³": 14.7}, "defects_per_cm3_that_lower_it_by": {"a tenth": 1.1e+20, "half": "over 1e21"}, "with_1e20_defects_per_cm3": {"fall_at_300_K_percent": 9.4, "added_thermal_resistivity_at_300_K_m_K_per_kW": 4.5, "conductivity_at_300_K_with_part_of_the_scattering_W_per_m_K": {"the change of mass alone": 23.3, "the change of the bonds alone": 21.2}, "other_conductivities_W_per_m_K": {"across c, at 300 K": {"pure": 26.2, "with_defects": 23.4}, "along c, at 300 K": {"pure": 17.5, "with_defects": 16.6}, "at 200 K": {"pure": 41.0, "with_defects": 35.2}, "at 400 K": {"pure": 16.3, "with_defects": 15.1}, "at 600 K": {"pure": 10.2, "with_defects": 9.72}, "with boundaries that limit free paths to 20 nm, at 300 K": {"pure": 5.48, "with_defects": 4.92}, "with boundaries that limit free paths to 100 nm, at 300 K": {"pure": 9.81, "with_defects": 8.63}, "with boundaries that limit free paths to 1000 nm, at 300 K": {"pure": 16.0, "with_defects": 14.2}}, "below_which_half_of_the_heat_is_carried_by_relaxation_times_at_300_K": {"frequency_THz": {"pure": 1.6}, "free_path_nm": {"pure": 190}}, "mean_scattering_rates_of_phonons_at_300_K_per_ns": {"0.5 THz": {"by_the_defects": 0.011, "by_their_mass_alone": 3.6e-05, "by_their_bonds_alone": 0.011, "in_the_pure_crystal": 1.9}, "1 THz": {"by_the_defects": 0.15, "by_their_mass_alone": 0.00059, "by_their_bonds_alone": 0.15, "in_the_pure_crystal": 8.4}, "1.5 THz": {"by_the_defects": 0.7, "by_their_mass_alone": 0.0034, "by_their_bonds_alone": 0.68, "in_the_pure_crystal": 22}, "2 THz": {"by_the_defects": 2.2, "by_their_mass_alone": 0.009, "by_their_bonds_alone": 2.1, "in_the_pure_crystal": 40}, "3 THz": {"by_the_defects": 22, "by_their_mass_alone": 0.022, "by_their_bonds_alone": 22, "in_the_pure_crystal": 120}, "4 THz": {"by_the_defects": 41, "by_their_mass_alone": 0.2, "by_their_bonds_alone": 40, "in_the_pure_crystal": 190}}}, "lowest_resonance": {"frequency_THz": 4.8}, "the_guest's_neighbours": [{"to": "3 O", "distance_Å": 1.78, "stretching_constant_eV_per_Å2": 14.3}, {"to": "1 O", "distance_Å": 1.84, "stretching_constant_eV_per_Å2": 8.1}, {"to": "1 O", "distance_Å": 1.86, "stretching_constant_eV_per_Å2": 7.3}], "Ga's_neighbours_in_the_pure_crystal": [{"to": "3 O", "distance_Å": 1.91, "stretching_constant_eV_per_Å2": 6.9}, {"to": "1 O", "distance_Å": 1.96, "stretching_constant_eV_per_Å2": 5.1}, {"to": "1 O", "distance_Å": 1.97, "stretching_constant_eV_per_Å2": 4.8}], "principal_stiffnesses_against_moving_that_atom_alone_eV_per_Å2": {"As": [28.3, 38.3, 38.4], "Ga in the pure crystal": [16.3, 19.0, 19.0]}}}, "agreement": "At 300 K, 1e20 of these defects per cm³ lower the mean conductivity by 9.5% in r²SCAN, 10% in HSE06 and 9.4% in PBEsol. So the methods agree closely on the added resistivity, whose largest value is 1.04 times the smallest. Beside that of the Ga that it replaces, the guest's mean stiffness is 93% higher in r²SCAN, 110% higher in HSE06 and 93% higher in PBEsol. In every method the change of the bonds alone scatters more than that of mass. The lowest resonance is at 5.0 THz in r²SCAN, 5.0 THz in HSE06 and 4.8 THz in PBEsol.", "structure": {"host": {"cell_in_Å": {"r²SCAN": {"a": 3.317, "c": 25.809}, "HSE06": {"a": 3.313, "c": 25.837}, "PBEsol": {"a": 3.317, "c": 25.791}}, "sites_in_r²SCAN": [["Zn", "3a", 0.0, 0.0, -0.0004], ["In", "3a", 0.0, 0.0, 0.2153], ["Ga", "3a", 0.0, 0.0, 0.4313], ["O", "3a", 0.0, 0.0, 0.0973], ["O", "3a", 0.0, 0.0, 0.3548], ["O", "3a", 0.0, 0.0, 0.507], ["O", "3a", 0.0, 0.0, 0.9232]], "starting_structure": "a calculated one from the Materials Project"}, "the_guest's_place_in_r²SCAN_as_fractions_of_the_cell": [0.0, 0.0, 0.432], "nearby_atoms_in_r²SCAN_in_Å_from_the_guest_with_x_along_a_and_y_in_the_plane_of_a_and_b": [["As", 0.0, 0.0, 0.0], ["O", -1.53, 0.88, -0.01], ["O", 0.0, -1.77, -0.01], ["O", 1.53, 0.88, -0.01], ["O", 0.0, 0.0, 1.83], ["O", 0.0, 0.0, -1.85], ["Zn", 0.0, -1.96, -2.59], ["Zn", 1.7, 0.98, -2.59], ["Zn", -1.7, 0.98, -2.59], ["Ga", 1.72, -2.89, 0.0], ["Ga", 1.65, 2.93, 0.0], ["Ga", -1.65, 2.93, 0.0], ["Ga", 3.36, -0.04, 0.0], ["Ga", -3.36, -0.04, 0.0], ["Ga", -1.71, -2.89, 0.0]]}, "notes": {"on all the methods": ["These values are for this defect alone, spread at random, with no clusters or precipitates. The higher concentrations may be far more than the crystal can dissolve.", "A charged defect comes with free carriers or with other defects that balance its charge, and their own scattering is left out, as is any heat that carriers conduct. For a shallow dopant, the free carriers can scatter more than the dopant does.", "The charge's pull on the ions is included only within the supercell. In 16 tests in r²SCAN, carrying it on to 11 Å by Coulomb's law typically raised the added resistivity by about 10% (from −4 to +21%), so it's probably a little low here, unless other charges screen that pull. The rates at the lowest frequencies typically rose by half, and at most nearly threefold, while some others fell. In 56 more tests it moved the lowest resonance by over 10% in about a tenth, and at most by a factor of two.", "In r²SCAN the defect has less symmetry in the small supercell than in the large one. So where HSE06 and PBEsol split neighbours or stiffnesses that are alike in r²SCAN, that's probably their small supercell's doing.", "Spin–orbit coupling is left out.", "In r²SCAN, the added resistivity at 1e20 per cm³ changes by under 0.1% without the finest mesh of wavevectors, by relaxation times, and by 1% if the second neighbours' own force constants come from the strain alone.", "The real material's atoms are disordered, which scatters phonons strongly. This ordered model conducts much better, so a defect lowers its conductivity by a larger share.", "The pure crystal's own force constants and scattering rates were calculated once beforehand, in 1,491 core-hours, which the runs below leave out.", "VASP prints its BRMIX warning once in a charged cell's first, rough run, since that starts from neutral atoms' density. That one is harmless."]}, "run_times": ["r²SCAN relaxation in VASP (63 atoms): 899 s on 16 vCPUs (AMD EPYC).", "r²SCAN force constants in VASP, 2 runs (63 atoms): 2,715 to 3,859 s each on 16 vCPUs (AMD EPYC, Intel Xeon).", "the change in the force constants, and the supercell's stability, 4 runs: 1 to 2 s each on 4 vCPUs (AMD EPYC, Intel Xeon).", "r²SCAN relaxation in VASP (175 atoms): 1,439 s on 32 vCPUs (AMD EPYC).", "r²SCAN force constants in VASP, 4 runs (175 atoms): 2,978 to 4,246 s each on 32 vCPUs (AMD EPYC).", "the T-matrix, and the Boltzmann equation in phono3py, 3 runs: 181 to 192 s each on 16 vCPUs (Intel Xeon).", "the scattering's phase shifts, for any resonances, 3 runs: 91 to 102 s each on 16 vCPUs (AMD EPYC).", "HSE06 relaxation in VASP (63 atoms): 1,339 s on 16 vCPUs (AMD EPYC).", "HSE06 force constants in VASP, 5 runs (63 atoms): 1,490 to 2,989 s each on 16 vCPUs (AMD EPYC, Intel Xeon).", "PBEsol relaxation in VASP (63 atoms): 153 s on 16 vCPUs (Intel Xeon).", "PBEsol force constants in VASP (63 atoms): 2,106 s on 16 vCPUs (AMD EPYC)."]}